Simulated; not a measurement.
{"formula": "Ta2MnRh9", "space_group": "P4/mmm", "property": "Bader charges", "method": {"name": "r²SCAN, with Bader's analysis of the density", "program": "our DFT code", "known_error": "In our tests on over 100 crystals, our DFT code's and VASP's mean charges of an element differed by 0.01 e in the median, and by about 0.3 e at most, in perchlorates, where our DFT code's match a calculation with all the electrons."}, "notes": ["Sites are numbered by element in the order of the structure's list, and are given only where an element's atoms differ by 0.05 e or more.", "A Bader charge is not an oxidation state: in a salt it's usually smaller, and in an alloy it also counts how the atoms share the space.", "Our own script averages the atoms' charges, and gives any maximum of the density on a bond between two like atoms of a non-metal or metalloid to those atoms.", "Electrons between the atoms, as in an electride, count as an atom's unless the density has a maximum there.", "The values leave out spin–orbit coupling.", "The remaining notes are on the crystal's structure and ground state.", "r²SCAN can give a metal moments that are too large, or that the real one lacks, and can choose the wrong order."], "caution": "The crystal's structure or ground state is in some doubt; see the notes after the results.", "structure": {"cell": {"a": 3.851, "c": 11.512}, "sites": [["Ta", "2g", 0, 0, 0.3293], ["Mn", "1a", 0, 0, 0], ["Rh", "1c", 0.5, 0.5, 0], ["Rh", "2e", 0, 0.5, 0.5], ["Rh", "2h", 0.5, 0.5, 0.3332], ["Rh", "4i", 0, 0.5, 0.1661]], "relaxed_in": "r²SCAN", "starting_structure": "a calculated one from the Alexandria database"}, "values": {"mean_charges_e": {"Ta": 1.61, "Mn": 0.89, "Rh": -0.46}, "charges_of_unlike_sites_e": {"Rh1": -0.35, "Rh2": -0.51, "Rh3": -0.5, "Rh4": -0.43}, "mean_basin_volumes_Å3": {"Ta": 11.9, "Mn": 10.2, "Rh": 15.2}}, "ground_state": {"method": "r²SCAN", "program": "our DFT code", "energy_above_hull_meV_per_atom": 4, "magnetic_order": "ferromagnetic", "kind_of_order_is_decided_in_this_method": false}, "notes_on_the_results": {"notes": ["The remaining notes are on the crystal's structure and ground state.", "The magnetic order is undecided, since the lowest states are too close to rank with confidence."]}, "run_times": {"this_property": ["Our DFT code, r²SCAN single point with Bader charges (12 atoms, 648 k-points, spin-polarised): 36 s on 16 vCPUs (AMD EPYC)."]}}